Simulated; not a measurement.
{"formula": "Ba2LaAg5S6", "space_group": "C2/m", "property": "band gap under pressure", "method": {"name": "r²SCAN, from cells of slightly less and more volume with the shape and atoms relaxed, at 0 K", "program": "dft", "known_error": "In our tests of r²SCAN on nine mostly stiff crystals without moments, the gap's dE/d ln V was on average 1.0 eV from the measured one and its dE/dP 7 meV per GPa, though a soft crystal's error per GPa can be many times that."}, "notes": ["The remaining notes are on the crystal's structure and ground state.", "r²SCAN puts Cu's and Ag's filled d levels too high, so such a compound's gap is typically 0.6 to 1.1 eV too narrow, and can close."], "caution": "Some of these results are doubtful; see the notes after them.", "structure": {"cell": {"a": 14.033, "b": 4.266, "c": 11.261, "beta": 94.75}, "sites": [["Ag", "2a", 0, 0, 0], ["Ag", "4i", 0.0195, 0, 0.2533], ["Ag", "4i", 0.3563, 0, 0.0358], ["Ba", "4i", 0.251, 0, 0.709], ["La", "2d", 0, 0.5, 0.5], ["S", "4i", 0.1322, 0, 0.4477], ["S", "4i", 0.1581, 0, 0.0996], ["S", "4i", 0.414, 0, 0.2574]], "relaxed_in": "r²SCAN", "starting_structure": "a measured one from the Crystallography Open Database"}, "values": {"gap_slope_with_pressure_meV_per_GPa": -39.8, "gap_slope_with_log_volume_eV": 2.13, "least_direct_gap_slope_with_log_volume_eV": null, "hydrostatic_bulk_modulus_GPa": 53.4}, "ground_state": {"method": "r²SCAN", "program": "dft", "energy_above_hull_meV_per_atom": 0, "band_gap_eV": 1.7, "magnetic_order": "none"}, "notes_on_the_results": {"notes": ["With 2% less and more volume (steps of 0.02 in ln V), and the shape and atoms relaxed, the pressure changes by +1.12 and −1.01 GPa, which is a bulk modulus of 53.4 GPa. Each 1% of volume changes a by 0.46%, b by 0.25% and c by 0.31%, and the angles too.", "The r²SCAN gap changes by −43 meV when squeezed and by +42 meV when stretched, so dE/d ln V is 2.13 eV and dE/dP is −39.8 meV per GPa.", "The least direct gap changes by −52 meV when squeezed and by −7 meV when stretched. Those make no single slope. The squeezed side alone gives a dE/d ln V of 2.60 eV and the stretched side −0.35, and neither counts as a result."]}, "run_times": {"this_property": ["r²SCAN relaxation in a fixed cell, 7 runs (14 atoms, 120 k-points): from 11 s (1 step) to 20 s (5 steps) on 16 vCPUs (AMD EPYC), summing to 1.9 min.", "r²SCAN single point with band energies (14 atoms, 36 k-points, bands at 37 k-points): 23 s on 4 vCPUs (Intel Xeon).", "r²SCAN single point with band energies, 2 runs (14 atoms, 36 k-points, bands at 37 k-points): 7 s each on 16 vCPUs (AMD EPYC).", "Together these used 36 vCPU-minutes."]}}